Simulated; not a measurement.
{"formula": "Ce4Si3S12", "space_group": "R3c", "property": "electric field gradients and quadrupole couplings", "method": {"name": "r²SCAN", "program": "dft", "known_error": "In our tests on 74 crystals, none a known magnet or with a U, 83 quadrupole couplings lay typically 10% from the measured ones, but small ones can be far off, and in four salts with nearly degenerate d orbitals Fe's Mössbauer splittings were mostly 1.6 to 3 times too large."}, "notes": ["The gradients are for atoms at rest. Vzz is the tensor's principal value of largest size. A coupling is the size of eQVzz/h, for the isotope's tabulated quadrupole moment Q (Stone, IAEA, INDC(NDS)-0833, 2021). A site's number counts its element's sites in the structure's order.", "Spin–orbit coupling is left out, which can move the gradients at and beside Ce. In our tests it moved some heavy elements' by next to nothing, and Bi's in Bi₂Se₃ by over half.", "The gradients are those of the magnetic state, whose order, uneven filling of the orbitals or slight distortion can give a site a gradient or an asymmetry that the structure's symmetry forbids. Where it makes a site's atoms differ, the largest is given. An NQR line leaves out the hyperfine field of that order, which would split it.", "The remaining notes are on the crystal's structure and ground state.", "A real form can lie above another if it is made at high pressure or temperature. DFT can also misrank two forms, as r²SCAN puts rutile above anatase, and hcp Co above bcc.", "r²SCAN leaves the 4f electron of trivalent Ce at the Fermi level, which can make an insulator a metal. A partly filled 4f shell has several states in r²SCAN, and a calculation can end in one that is up to 0.1 eV per atom above the lowest.", "r²SCAN can choose the wrong magnetic order, or give one to a crystal that really has none."], "caution": "The crystal's structure or ground state is in some doubt; see the notes after the results.", "values": {"sites": {"Ce1": {"Vzz_1e21_V_per_m2": null}, "Ce2": {"Vzz_1e21_V_per_m2": null}, "Si": {"Vzz_1e21_V_per_m2": 2.02, "asymmetry": 0.7}, "S1": {"Vzz_1e21_V_per_m2": 11.4, "asymmetry": 0.39, "Vzz_axis": "towards a neighbouring Si", "isotope": "33S", "quadrupole_coupling_size_MHz": 19.1, "highest_NQR_line_MHz": 9.78}, "S2": {"Vzz_1e21_V_per_m2": 9.48, "asymmetry": 0.37, "Vzz_axis": "towards a neighbouring Si", "isotope": "33S", "quadrupole_coupling_size_MHz": 15.9, "highest_NQR_line_MHz": 8.13}, "S3": {"Vzz_1e21_V_per_m2": 8.99, "asymmetry": 0.19, "Vzz_axis": "towards a neighbouring Si", "isotope": "33S", "quadrupole_coupling_size_MHz": 15.1, "highest_NQR_line_MHz": 7.59}, "S4": {"Vzz_1e21_V_per_m2": 8.89, "asymmetry": 0.46, "Vzz_axis": "towards a neighbouring Si", "isotope": "33S", "quadrupole_coupling_size_MHz": 14.9, "highest_NQR_line_MHz": 7.72}}}, "structure": {"cell": {"a": 19.297, "c": 8.015}, "sites": [["Ce", "6a", 0, 0, 0], ["Ce", "18b", 0.0035, 0.2319, 0.2083], ["Si", "18b", 0.1476, 0.4671, 0.3233], ["S", "18b", 0.0014, 0.268, 0.8479], ["S", "18b", 0.083, 0.2013, 0.5072], ["S", "18b", 0.1256, 0.06, 0.75], ["S", "18b", 0.1534, 0.3811, 0.1696]], "relaxed_in": "r²SCAN", "starting_structure": "a measured one from the Crystallography Open Database"}, "ground_state": {"method": "r²SCAN", "program": "dft", "energy_above_hull_meV_per_atom": 13, "magnetic_order": "ferromagnetic", "kind_of_order_is_decided_in_this_method": false}, "notes_on_the_results": {"notes": ["In 10²¹ V/m², Vzz comes out as −8.07 (asymmetry 0.00) at Ce1 and +9.19 (asymmetry 0.78) at Ce2. That isn't given as a value, since the f shell may be partly filled, and this calculation can't be relied on for which of its orbitals are filled.", "By Löwdin's projections, S1's p orbital along the axis of Vzz holds 1.35 electrons, and the two across it 1.68 each on average; S2's p orbital along the axis of Vzz holds 1.37 electrons, and the two across it 1.66 each on average; S3's p orbital along the axis of Vzz holds 1.39 electrons, and the two across it 1.64 each on average. These counts move charge from anions to cations, so they compare only between sites with like neighbours, and to about 0.03 electron. In our tests such counts followed large changes of a gradient, but not always those of about 10%.", "The remaining notes are on the crystal's structure and ground state.", "The crystal lies 13 meV per atom above another structure of this formula, one built by analogy with a form of Gd₄Si₃S₁₂, in space group P2_1/c.", "The magnetic order is undecided, since the lowest states are too close to rank with confidence.", "Beside the open 4f shell of trivalent Ce, the gap in r²SCAN usually opens at the 4f levels, and one of this size was typically a third of HSE06's in our tests."]}, "run_times": {"this_property": ["r²SCAN single point with electric field gradients (38 atoms, 54 k-points, spin-polarised): 24 min on 16 vCPUs (AMD EPYC).", "r²SCAN single point (38 atoms, 54 k-points, spin-polarised): 24 min on 16 vCPUs (AMD EPYC).", "Together these used 13 vCPU-hours."]}}